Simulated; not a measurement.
{"material": "perovskite BaTiO₃ with 1 Mg for Ti and 1 O vacancy in 8 formula units, in the lowest arrangement found, stress-free", "wanted": "its permittivity, soft modes and gap, as a capacitor's dielectric", "series": ["perovskite ATiO₃ with 1 Mg for Ti and 1 O vacancy in 8 formula units, in the lowest arrangement found, stress-free: A changes", "perovskite BaTiO₃ with 1 M for Ti and 1 O vacancy in 8 formula units, in the lowest arrangement found, stress-free: M changes", "perovskite BaTiO₃ with 1 Mg for Ti in 8 formula units, made neutral, in the lowest arrangement found, stress-free: what makes it neutral changes", "perovskite BaMO₃ with 1 Mg for M and 1 O vacancy in 8 formula units, in the lowest arrangement found, stress-free: M changes"], "method": "Plane-wave PAW DFT in VASP 6.6.1 (a patched build, r10), at 0 K and without spin, in a neutral periodic cell, Ba₈Ti₇MgO₂₃. It has a cutoff of 600 eV, mostly the GW potentials, a correction for Pulay stress, and 8 k-points, moved a quarter of a step off Γ. The learned potential PET-MAD relaxed all 3 distinct arrangements of the added and missing atoms. It then searched for distortions from 40 shaken starts, and PBEsol relaxed its lowest 3 minima and went on from the lowest. Each functional relaxed the atoms and the lattice itself, and went on downhill wherever a vibration at Γ was unstable, alone or with a strain, whose stiffness was taken from the learned potential. So only distortions with this cell's period were tried. Force constants are by central differences: along all 114 directions in PBEsol, and along the soft and polar ones (15 in r²SCAN+rVV10 and 19 in the LDA) in the others, with PBEsol's between the rest. Optical permittivities and Born charges are by perturbation theory, which VASP doesn't have for meta-GGAs. So each permittivity that is labelled r²SCAN+rVV10 has that functional's structure and forces, but PBEsol's optical part and Born charges on that structure. For fields of 1 MV/cm, the atoms are relaxed at fixed strain under the field's forces on their zero-field Born charges, with the symmetry that the field leaves. Gaps are on a finer mesh through Γ. A hybrid's is for the r²SCAN+rVV10 structure, as PBEsol's gap there plus the hybrid's change from it on a coarse mesh. The dielectric-dependent hybrid is PBE0 with its share of exact exchange set to 1 over PBEsol's mean optical permittivity there.", "definitions": "Permittivities are relative and at fixed strain, for one domain with classical ions at 0 K, and have no part from moving walls, hopping defects or carriers. a, b and c are the conventional axes of the ideal perovskite structure, as this cell deforms them. Where it shears them, values along a, b and c are along the three perpendicular directions that lie nearest to them. A mean is a third of the trace. A numerical range is for every force constant being 0.1 eV/Å² stiffer or softer, and a permittivity is given as over a value where a direction that carries a dipole is too flat to resolve. The permittivity between two fields is the change in electric displacement over the change in field, each applied to the relaxed cell. An axis's soft mode is the lowest transverse vibration that gives at least a tenth of the ions' permittivity along it, or else the one that gives most. Where several give about a tenth, a slight change in the forces can change which that is. A negative frequency is an imaginary one. A polar distortion is one that allows a polarisation which the ions on their ideal sites wouldn't, and may be only a dopant's off-centring. Shifts are from the nearest ideal sites, less the anions' mean shift. Their polarisation has no part from the electrons, and includes that of the atoms that move around a dopant or vacancy, which isn't ferroelectricity. Space groups hold within 0.012 Å, and coordinations are Hoppe's effective ones. A cell's framework is the bonds of the cations on Ti's sites, up to 1.3 times each one's mean length. The cell counts as its phase while it keeps most of the ideal framework's bonds, gains few others, and keeps roughly its shape, so it may be tilted, distorted, or rebuilt around a dopant.", "known_errors": ["Against measurements, where the first method is judged by marks that were set beforehand. In these checks alone, a cell with any polar distortion counts as having a 1/ε of 0, since none of the measured crystals is ferroelectric.", "1/ε of titanates and KTaO₃ at room temperature, in r²SCAN+rVV10, PBEsol and the LDA: 5 values are off by a mean 46%, 61% and 32%, or with signs −43%, −61% and −12% (mark 20%). That misses. Scored again afterwards, with each polar cell's own permittivity: 5 values are off by a mean 36%, 42% and 32%, or with signs −33%, −41% and −12%.", "1/ε of rutile, titanates and BaZrO₃ under 50 K, in r²SCAN+rVV10, PBEsol and the LDA: 6 values are off by a mean 32%, 49% and 31%, or with signs −27%, −49% and −2.7% (mark 20%). That misses.", "1/ε between undoped oxides or their axes, in r²SCAN+rVV10, PBEsol and the LDA: 20 changes are off by 23%, 24% and 26% of their mean size (mark 50%); the sign is right in 20, 20 and 20 of 20 (mark 80%). That passes. Scored again afterwards, with each polar cell's own permittivity: 20 changes are off by 24%, 26% and 26% of their mean size; the sign is right in 20, 19 and 20 of 20.", "1/ε with doping or alloying, in rutile, perovskites and MgO, where Al in rutile has only a sign, in r²SCAN+rVV10, PBEsol and the LDA: 7 changes are off by 132%, 122% and 136% of their mean size (mark 50%); the sign is right in 8, 5 and 7 of 10 (mark 80%). That misses. Scored again afterwards, with each polar cell's own permittivity: 7 changes are off by 62%, 72% and 63% of their mean size; the sign is right in 8, 6 and 7 of 10.", "Whether a crystal, alloy or strained film is ferroelectric when cold, in r²SCAN+rVV10, PBEsol and the LDA: it's right in 17, 15 and 17 of 19 (mark 80%). That passes.", "SrTiO₃'s permittivity between ±1 MV/cm at room temperature, from a fit that is probably extrapolated, and which of two directions in rutile a field lowers more, in r²SCAN+rVV10, PBEsol and the LDA: 1 value is off by 39%, 54% and 17%, or with signs 39%, 54% and 17% (mark 30%); the sign is right in 1, 1 and 1 of 1 (mark 100%). That misses.", "Undoped oxides' soft modes at room temperature, in r²SCAN+rVV10, PBEsol and the LDA: 11 values are off by a mean 17%, 27% and 15%, or with signs −14%, −27% and −9% (mark 15%). That misses.", "Undoped oxides' lattice constants at room temperature, in r²SCAN+rVV10, PBEsol and the LDA: 12 values are off by a mean 0.2%, 0.3% and 1.2%, or with signs −0.2%, −0.3% and −1.2% (mark 0.5%). That passes.", "Undoped oxides' optical permittivity, which for the first method is PBEsol's on its structure, in r²SCAN+rVV10, PBEsol and the LDA: 7 values are off by a mean 15%, 16% and 15%, or with signs 15%, 16% and 15% (mark 10%). That misses.", "Undoped oxides' gaps, mostly optical ones, in HSE06, the dielectric-dependent hybrid, r²SCAN+rVV10, PBEsol and the LDA: 18 values are off by a mean 8%, 6%, 29%, 42% and 40%, or with signs −2.6%, 3.0%, −29%, −42% and −40% (mark 10%); 11 changes are off by 38%, 20%, 38%, 48% and 43% of their mean size (mark 50%); the sign is right in 10, 11, 10, 9 and 10 of 11 (mark 80%). That passes.", "A ferroelectric cell's permittivity is that of one frozen domain. So a dopant or strain that makes it more polar can lower it here, and yet raise it at room temperature, by bringing the Curie point nearer. No such permittivity has a check against measurements.", "A finer k-mesh moved a soft mode's force constant by up to 0.1 eV/Å² in rutile, anatase and SrTiO₃, which is about 3% of a permittivity of 100, and 30% of one of 1,000. Equivalent axes can differ by as much. Four cases were repeated whole on finer meshes, which moved their gaps by under 1%.", "In the first 63 repeats in Quantum ESPRESSO, with other potentials, PBEsol's 1/ε differed by a median 3%. Soft crystals differed more: KTaO₃'s permittivity was about 330 here and 2,500 there, and BaO's 109 and 75.", "A doped cell is one arrangement, and not an average over them. So the arrangement, and the cell's shape, can decide the sign of a change, and of a trend with the share.", "The learned potential slightly favours polar forms. Of the first 135 cells that were searched again from another seed, two ended lower, by 1 and 4 meV per formula unit. "], "doubts": ["Some of these results are doubtful; see the notes after them."], "static_permittivity_along_a_b_c": {"r²SCAN+rVV10": [87.3, 31.2, 87.3], "PBEsol": [98.2, 37.0, 98.2], "LDA": [180, 53.3, 180]}, "mean_static_permittivity": {"r²SCAN+rVV10": 68.6, "PBEsol": 77.8, "LDA": 138}, "principal_static_permittivities": {"r²SCAN+rVV10": [28.6, 78.3, 98.9], "PBEsol": [34.2, 88.5, 111], "LDA": [51.1, 164, 198]}, "optical_permittivity_along_a_b_c": {"PBEsol on the r²SCAN+rVV10 structure": [5.69, 5.42, 5.69], "PBEsol": [5.73, 5.49, 5.73], "LDA": [5.91, 5.69, 5.91]}, "along c (the most polarisable axis in PBEsol)": {"static_permittivity's_numerical_range": {"r²SCAN+rVV10": [83.5, 91.6], "PBEsol": [93.4, 104], "LDA": [165, 198]}, "permittivity_between_fields_of_±1_MV_per_cm": {"r²SCAN+rVV10": 181, "PBEsol": 182, "LDA": 156}, "polarisation_gained_in_each_field_uC_per_cm2": {"r²SCAN+rVV10": [26.75, 5.07], "PBEsol": [26.6, 5.52], "LDA": [19.67, 7.83]}, "energy_stored_in_each_field_J_per_cm3": {"r²SCAN+rVV10": [2.49, 2.26], "PBEsol": [2.47, 2.43], "LDA": [3.04, 3.19]}}, "soft_mode_along_a_b_c_per_cm": {"r²SCAN+rVV10": [129, 168, 129], "PBEsol": [120, 152, 120], "LDA": [83, 150, 83]}, "its_share_of_the_ions'_permittivity": {"r²SCAN+rVV10": [0.15, 0.26, 0.15], "PBEsol": [0.14, 0.14, 0.14], "LDA": [0.35, 0.17, 0.35]}, "the_cell's_lowest_and_highest_optical_vibration_per_cm": {"PBEsol": [92, 852]}, "gap_eV": {"r²SCAN+rVV10": 2.29, "PBEsol": 1.93, "LDA": 1.76, "HSE06": 3.42, "dielectric-dependent hybrid": 3.53}, "dielectric-dependent_hybrid's_share_of_exact_exchange": 0.179, "space_group": {"r²SCAN+rVV10": "Cm, with a polar distortion", "PBEsol": "Cm, with a polar distortion", "LDA": "Cm, with a polar distortion"}, "a_b_c_A": {"r²SCAN+rVV10": [3.988, 4.053, 3.988], "PBEsol": [3.977, 4.031, 3.977], "LDA": [3.94, 3.979, 3.94]}, "angles_deg": {"r²SCAN+rVV10": [89.9, 90.0, 89.9], "PBEsol": [89.9, 90.0, 89.9], "LDA": [90.0, 90.0, 90.0]}, "volume_per_formula_unit_A3": {"r²SCAN+rVV10": 64.46, "PBEsol": 63.77, "LDA": 61.78}, "mean_polar_shift_of_Ti_along_a_b_c_A": {"r²SCAN+rVV10": [-0.057, -0.078, -0.057], "PBEsol": [-0.055, -0.072, -0.055], "LDA": [-0.029, -0.047, -0.029]}, "polarisation_of_the_ions'_shifts_by_formal_charges_uC_per_cm2": {"r²SCAN+rVV10": 13.7, "PBEsol": 13.1, "LDA": 8.2}, "mean_angle_at_the_anions_that_join_octahedra_deg": {"r²SCAN+rVV10": 172.5, "PBEsol": 172.6, "LDA": 174.0}, "what_explains_them_in_r²SCAN+rVV10": {"by_element": {"Ba": {"mean_bond_A": 2.829, "shortest_bond_A": 2.736, "coordination": 11.4, "largest_shift_A": 0.11, "mean_PBEsol_born_charge_along_a_b_c_e": [2.69, 2.91, 2.69]}, "Ti": {"mean_bond_A": 1.95, "shortest_bond_A": 1.754, "coordination": 5.2, "largest_shift_A": 0.19, "mean_PBEsol_born_charge_along_a_b_c_e": [6.2, 5.41, 6.2]}, "Mg": {"mean_bond_A": 2.043, "shortest_bond_A": 1.954, "coordination": 4.9, "largest_shift_A": 0.16, "mean_PBEsol_born_charge_along_a_b_c_e": [2.89, 1.95, 2.89]}, "O": {"largest_shift_A": 0.14, "mean_PBEsol_born_charge_along_a_b_c_e": [-2.95, -2.74, -2.95]}}, "framework's_bonds": {"ideal": 46, "lost": 0, "new": 0}, "cations_on_the_sites_beside_each_anion_vacancy": ["Mg Ti"], "valence_edge": {"over_the_mean_potential_at_the_oxygen_cores_eV": 122.32, "elements'_shares": {"O": 0.98}}, "conduction_edge": {"over_the_mean_potential_at_the_oxygen_cores_eV": 124.61, "elements'_shares": {"Ti": 0.92, "O": 0.07}}}, "changes": {"from": "perovskite BaTiO₃, stress-free", "1000 over the mean static permittivity": {"r²SCAN+rVV10": -5.9, "PBEsol": -5.1, "LDA": -3.9, "methods_agree_on_the_sign": "yes"}, "the permittivity between fields of ±1 MV/cm along the most polarisable axis": {"r²SCAN+rVV10": 127.6, "PBEsol": 115.6, "LDA": -103.0, "methods_agree_on_the_sign": "no"}, "the gap, in eV": {"r²SCAN+rVV10": -0.46, "PBEsol": -0.39, "LDA": -0.37, "HSE06": -0.45, "dielectric-dependent hybrid": -0.35, "methods_agree_on_the_sign": "yes"}}, "r²SCAN+rVV10_structure": {"cell_A": [[7.977, 0.005, 0.003], [0.005, 8.105, 0.005], [0.003, 0.005, 7.977]], "fractional_positions": {"Ba": "0.9941 0.9927 0.0024; 0.9952 0.9943 0.4952; 0.9972 0.5023 0.9995; 0.9975 0.5015 0.4975; 0.5028 0.9913 0.0028; 0.5024 0.9927 0.4941; 0.4996 0.5030 0.9996; 0.4995 0.5023 0.4972", "Ti": "0.2424 0.2367 0.2436; 0.2470 0.2760 0.7470; 0.2442 0.7389 0.2500; 0.7414 0.2428 0.2414; 0.7436 0.2367 0.7424; 0.7459 0.7370 0.2459; 0.7500 0.7389 0.7442", "Mg": "0.2495 0.7335 0.7495", "O": "0.2534 0.2401 0.9971; 0.0070 0.2551 0.2521; 0.2516 0.0121 0.2502; 0.2535 0.2382 0.5108; 0.0108 0.2382 0.7535; 0.2509 0.7627 0.0083; 0.0000 0.7516 0.2509; 0.2517 0.5056 0.2502; 0.2509 0.7625 0.4916; 0.9916 0.7625 0.7509; 0.2495 0.4925 0.7495; 0.7521 0.2555 0.0055; 0.5055 0.2555 0.2521; 0.7514 0.0110 0.2514; 0.7521 0.2551 0.5070; 0.4971 0.2401 0.7534; 0.7502 0.0121 0.7516; 0.7509 0.7516 0.0064; 0.5064 0.7516 0.2509; 0.7518 0.5061 0.2518; 0.7509 0.7516 0.5000; 0.5083 0.7627 0.7509; 0.7502 0.5056 0.7517"}}, "notes_on_the_results": {"doubts": ["In r²SCAN+rVV10, PBEsol and the LDA a field of 1 MV/cm seems to switch the cell to another polarisation or form, which may even lie slightly lower, so the permittivity between the fields includes that jump, and may not be reversible.", "In r²SCAN+rVV10, PBEsol and the LDA the cell is polar, so its permittivity may be a frozen ferroelectric's, and far from that at room temperature."]}, "run_times": ["a search with the learned potential PET-MAD (39 atoms): 404 s on 16 vCPUs (AMD EPYC).", "PBEsol relaxation in VASP, 4 runs (39 atoms): 258 to 616 s each on 32 vCPUs (AMD EPYC).", "PBEsol forces on displaced atoms in VASP, 7 runs (39 atoms): 1,843 to 2,476 s each on 32 vCPUs (AMD EPYC).", "r²SCAN+rVV10 relaxation in VASP, 2 runs (39 atoms): 1,085 to 1,437 s each on 32 vCPUs (AMD EPYC).", "PBEsol permittivity and Born charges by perturbation theory in VASP, 2 runs (39 atoms): 1,526 to 2,071 s each on 32 vCPUs (AMD EPYC).", "r²SCAN+rVV10 forces on displaced atoms in VASP, 5 runs (39 atoms): 876 to 1,434 s each on 32 vCPUs (AMD EPYC, Intel Xeon).", "r²SCAN+rVV10 relaxation under constant forces in VASP, 7 runs (39 atoms): 799 to 2,579 s each on 32 vCPUs (AMD EPYC).", "r²SCAN+rVV10 levels on a fine mesh in VASP (39 atoms): 975 s on 32 vCPUs (AMD EPYC).", "PBEsol relaxation under constant forces in VASP, 3 runs (39 atoms): 425 to 1,305 s each on 32 vCPUs (AMD EPYC).", "PBEsol levels on a fine mesh in VASP, 2 runs (39 atoms): 572 to 606 s each on 32 vCPUs (AMD EPYC).", "LDA relaxation in VASP (39 atoms): 563 s on 32 vCPUs (AMD EPYC).", "LDA forces on displaced atoms in VASP, 3 runs (39 atoms): 335 to 1,281 s each on 32 vCPUs (AMD EPYC, Intel Xeon).", "LDA permittivity and Born charges by perturbation theory in VASP (39 atoms): 858 s on 32 vCPUs (AMD EPYC).", "LDA relaxation under constant forces in VASP, 3 runs (39 atoms): 483 to 1,279 s each on 32 vCPUs (AMD EPYC).", "LDA levels on a fine mesh in VASP (39 atoms): 471 s on 32 vCPUs (AMD EPYC).", "HSE06 single point in VASP (39 atoms): 522 s on 32 vCPUs (AMD EPYC).", "dielectric-dependent hybrid single point in VASP (39 atoms): 999 s on 32 vCPUs (AMD EPYC)."]}